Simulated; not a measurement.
{"formula": "Mn3Au11", "space_group": "C2/m", "property": "magnetic ground state among collinear orders", "method": {"name": "r²SCAN", "program": "dft", "known_error": "On metals of V to Ni other than oxides and halides in our tests, it told rightly whether a magnet has a net moment or is an antiferromagnet in 82 of 96, made strong magnets' net moments 14% too large on average, and gave moments to 13 of 22 that have no magnetic order. Its competing phases and elements may have used one too. Put on one zero, their energies agreed within 0.13 meV per atom in nine of ten, but about one magnetic run in fifty ended in another state."}, "notes": ["The moments are spins alone, and a site's is that within a sphere whose radius is about 0.4 of its atom's shortest bond.", "A label such as Mn1 counts that element's sites, in the structure's order.", "The values with spin–orbit coupling rest on a further run, with no atom moved and the spins started along c. All the others leave it out.", "r²SCAN can give a metal moments that are too large, or that the real one lacks, and can choose the wrong order."], "caution": "Some of these results are doubtful; see the notes after them.", "structure": {"cell": {"a": 9.195, "b": 4.023, "c": 13.017, "beta": 98.16}, "sites": [["Mn", "2a", 0, 0, 0], ["Mn", "4i", 0.4276, 0, 0.6449], ["Au", "2c", 0, 0, 0.5], ["Au", "4i", 0.1411, 0, 0.2154], ["Au", "4i", 0.1402, 0, 0.7109], ["Au", "4i", 0.2845, 0, 0.4288], ["Au", "4i", 0.2871, 0, 0.9307], ["Au", "4i", 0.4316, 0, 0.1421]], "relaxed_in": "r²SCAN", "starting_structure": "a calculated one from the Materials Cloud three-dimensional crystals database, as copied in the data set Massive Atomic Diversity"}, "values": {"magnetic_order": "antiferromagnetic", "kind_of_order_is_decided_in_this_method": true, "net_moment_μB_per_formula_unit": 0.0, "site_moments_μB": {"Mn1": [4.3, -4.3], "Mn2": [4.31, -4.31]}, "with_spin_orbit": {"sizes_of_spin_moments_μB": {"Mn": 4.29}}, "without_it_on_the_same_k_points": {"sizes_of_spin_moments_μB": {"Mn": 4.3}}, "list_of_orders": [{"order": "parallel spins", "energy_meV_per_magnetic_atom": 0}, {"order": "the ground state's order (spins opposed in none of the Mn1–Mn1 pairs at 4.01 Å, all of the Mn2–Mn2 pairs at 4.16 Å, none of the Mn1–Mn2 pairs at 5.01 Å and none of the Mn1–Mn1 pairs at 5.02 Å)", "energy_meV_per_magnetic_atom": 3.5}, {"order": "spins opposed in none of the Mn1–Mn1 pairs at 4.01 Å, all of the Mn2–Mn2 pairs at 4.16 Å, half of the Mn1–Mn2 pairs at 5.01 Å and none of the Mn1–Mn1 pairs at 5.02 Å", "energy_meV_per_magnetic_atom": 15.6}, {"order": "spins opposed in all of the Mn1–Mn1 pairs at 4.01 Å, none of the Mn2–Mn2 pairs at 4.16 Å, half of the Mn1–Mn2 pairs at 5.01 Å and half of the Mn1–Mn1 pairs at 5.02 Å", "energy_meV_per_magnetic_atom": 46}]}, "ground_state": {"method": "r²SCAN", "program": "dft", "energy_above_hull_meV_per_atom": 3}, "notes_on_the_results": {"notes": ["By their coarse meshes of k-points, the list's energies can be several meV off.", "Spins are parallel out to 4.02 Å, and opposed in all of the Mn2–Mn2 pairs at 4.18 Å and in none of the Mn1–Mn2 pairs at 5.00 Å. The spins form (001) layers 3.7 to 4.6 Å apart, three up and three down.", "This is the lowest state found from 15 collinear starts. The list's distances and energies, per Mn, are from rougher runs with fewer k-points, on the structure relaxed from parallel spins. With the two compared states relaxed and with the full k-points, this state lies 7.9 meV per Mn below parallel spins. The list leaves out further states, from +25 up."]}}